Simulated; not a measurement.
{"formula": "PdSeO3", "space_group": "C2/m", "property": "point defect", "of": {"defect": "Cl on O's site", "site": ["O", "4i", 0.1136, 0, 0.8655]}, "method": {"name": "HSE06 supercell at one k-point, with the atoms held where r²SCAN+rVV10 left them after a search in PBEsol, and corrected for its size", "program": "VASP 6.6.1, with our DFT code for the band gap and the permittivities, and pydefect 0.10.1 for the correction", "known_error": "Twenty donors' levels were 0.13 eV from measured ones on average, but the eight deeper than 0.1 eV were 0.3 off and the worst 1.2."}, "notes": ["Charges from +1 to −1 were calculated, in a supercell of 50 atoms whose images lie 9.7 Å apart. There, at one mean-value k-point, away from Γ, VASP relaxed twelve defect structures with PBEsol, and then, with r²SCAN+rVV10, the best at each charge that the defect held. A relaxation stops, often at its first step in the second functional, once it is predicted to gain under 4 meV more in the first or 8 meV in the second, and that gain is counted. One that runs out of steps may have up to 50 meV left. The size correction (after Kumagai and Oba) uses a static permittivity of 5.1 to 7.6 by axis. Of two sites it is on the one that is lowest at a charge of +1, by 0.18 eV in PBEsol. Its other charges were started only there, and on another site its levels may differ.", "This method has missed carriers that trap themselves on low-spin Co in its oxides, so it may miss one on Pd here, and a level near a band edge may in truth be deeper.", "Only the nearest neighbours are listed, so longer bonds may be left out."], "caution": "Some of these results are doubtful; see the notes after them.", "structure": {"cell": {"a": 6.582, "b": 7.082, "c": 7.017, "beta": 117.35}, "sites": [["Pd", "4e", 0.25, 0.25, 0], ["Se", "4i", 0.1691, 0, 0.3556], ["O", "4i", 0.1136, 0, 0.8655], ["O", "8j", 0.2244, 0.3083, 0.7096]], "relaxed_in": "r²SCAN+rVV10", "starting_structure": "a calculated one from the Materials Project"}, "values": {"host_band_gap_eV": 2.19, "stable_charges": [1, 0], "transition_levels": [{"charges": "+1/0", "above_valence_band_eV": 1.24, "below_conduction_band_eV": 0.95}]}, "ground_state": {"method": "r²SCAN+rVV10", "program": "our DFT code", "energy_above_hull_meV_per_atom": 7, "magnetic_order": "none"}, "notes_on_the_results": {"notes": ["VASP then ran HSE06 on three of the defect's structures and on the perfect cell, with the atoms held. Those are the states that were stable in r²SCAN or might become so, and the hybrid hasn't tested any other charge. The valence-band top is the perfect cell's highest level, moved by r²SCAN's step from its k-point to the true top, and the gap of 2.2 eV is HSE06's by our DFT code.", "As the Fermi level rises through the gap, the defect's charge goes from +1 to 0. (+1/0) lies 1.24 eV above the valence-band top and 0.95 eV below the conduction-band bottom. No negative state was found to be stable in the gap (though the crossing (0/−1) lies only 0.38 eV inside the conduction band).", "Counting from the valence-band top, the study from r²SCAN+rVV10's energies, in the same gap, has (+1/0) at 1.19 eV; (0/−1) at 1.97 eV. Not all of that study's levels are settled.", "At a charge of +1, it has 2 Pd at 2.23 Å, 1 Se at 2.60 Å and 2 O at 2.65 to 2.71 Å, where O had 1 Se at 1.79 Å, 2 Pd at 2.01 Å and 2 O at 2.69 Å, and lies 0.5 Å off the site, and one Se atom has moved 0.7 Å away from the defect's site. At a charge of 0, with one unpaired electron and 51% of the atoms' spin on one Se, it has 2 Pd at 2.21 Å and 1 O at 2.66 Å, where O had 1 Se at 1.79 Å, 2 Pd at 2.01 Å and 1 O at 2.69 Å (of which 1 Se is now 2.73 Å away), and lies 0.4 Å off the site, and one Se atom has moved 0.8 Å away from the defect's site.", "At a charge of −1, HSE06 leaves a force of 0.8 eV/Å, net of any in the perfect cell, on an atom of a localised state that misses being stable by 0.38 eV, so that state might gain up to some tenths of an eV by relaxing.", "The remaining notes are on the crystal's structure and ground state.", "In our tests on compounds of Rh, Ir, Pd, Pt or Au with oxygen or a halogen, so narrow a gap in r²SCAN+rVV10 was typically 45 to 65% narrower than HSE06's, which may itself be too wide."]}, "run_times": {"this_property": ["Our DFT code, r²SCAN single point, 2 runs (10 atoms): 7 s (64 k-points) and 10 s (288 k-points) on 4 vCPUs (AMD EPYC).", "Our DFT code, r²SCAN single point with band energies (10 atoms, 144 k-points, bands at 258 k-points): 8 s on 16 vCPUs (AMD EPYC).", "Our DFT code, r²SCAN single point with band energies, 2 runs (10 atoms, 144 k-points): 7 s (bands at 22 k-points) and 11 s (bands at 4 k-points) on 4 vCPUs.", "Our DFT code, HSE06 single point with band energies (10 atoms, 128 k-points, bands at 2 k-points): 52 s on 16 vCPUs (AMD EPYC).", "Our DFT code, r²SCAN DFPT Γ-point phonons, permittivity and Born charges with their ground state (10 atoms, 288 k-points, further k-points of its own for the field's response): 3.7 min on 16 vCPUs (Intel Xeon).", "pydefect, finite-size charge corrections, 14 runs: 2 to 3 s each on 4 vCPUs, summing to 36 s.", "Its runs, timed or not, include those on the perfect crystal, and the semilocal search for the defect's structures."]}}